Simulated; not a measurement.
{"formula": "La3ScS6", "space_group": "Pnnm", "property": "band gap under pressure", "method": {"name": "r²SCAN, from cells of slightly less and more volume with the shape and atoms relaxed, at 0 K", "program": "dft", "known_error": "In our tests of r²SCAN on nine mostly stiff crystals without moments, the gap's dE/d ln V was on average 1.0 eV from the measured one and its dE/dP 7 meV per GPa, though a soft crystal's error per GPa can be many times that."}, "caution": "The crystal's structure or ground state is in some doubt; see the notes after the results.", "values": {"gap_slope_with_pressure_meV_per_GPa": -44.0, "gap_slope_with_log_volume_eV": 3.31, "least_direct_gap_slope_with_log_volume_eV": 3.31, "hydrostatic_bulk_modulus_GPa": 75.3}, "structure": {"cell": {"a": 14.071, "b": 16.805, "c": 4.009}, "sites": [["La", "4g", 0.2466, 0.1012, 0], ["La", "4g", 0.3177, 0.8511, 0], ["La", "4g", 0.453, 0.2834, 0], ["Sc", "2a", 0, 0, 0], ["Sc", "2c", 0, 0.5, 0], ["S", "4g", 0.1046, 0.2468, 0], ["S", "4g", 0.1221, 0.894, 0], ["S", "4g", 0.1818, 0.4794, 0], ["S", "4g", 0.1851, 0.7111, 0], ["S", "4g", 0.4118, 0.5741, 0], ["S", "4g", 0.4791, 0.1008, 0]], "relaxed_in": "r²SCAN", "starting_structure": "a guess, made by putting other elements into another crystal's structure, and relaxing or resizing it with learned potentials"}, "ground_state": {"method": "r²SCAN", "program": "dft", "energy_above_hull_meV_per_atom": 2, "band_gap_eV": 0.89, "magnetic_order": "none"}, "notes_on_the_results": {"notes": ["With 2% less and more volume (steps of 0.02 in ln V), and the shape and atoms relaxed, the pressure changes by +1.57 and −1.45 GPa, which is a bulk modulus of 75.3 GPa. Each 1% of volume changes a by 0.33%, b by 0.39% and c by 0.28%.", "The r²SCAN gap changes by −68 meV when squeezed and by +65 meV when stretched, so dE/d ln V is 3.31 eV and dE/dP is −44.0 meV per GPa.", "The gap stays direct, so the least direct gap has nearly the same slope.", "The remaining notes are on the crystal's structure and ground state.", "Learned potentials relaxed some other structures of this formula and put them higher, and DFT didn't calculate them, so one may still be lower.", "At its size, the gap in r²SCAN is typically 20 to 40% too narrow, by our tests, and can be under half the real one."]}, "run_times": {"this_property": ["r²SCAN relaxation in a fixed cell, 8 runs (40 atoms, 60 k-points): from 38 s (3 steps) to 74 s (4 steps) on 16 vCPUs, summing to 6.8 min.", "r²SCAN single point with band energies, 3 runs (40 atoms, 28 k-points, bands at 21 k-points): 24 to 28 s each on 16 vCPUs (AMD EPYC), summing to 77 s.", "Together these used 2.2 vCPU-hours."]}}